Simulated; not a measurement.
{"formula": "MgRu2Sn2", "space_group": "P4/mbm", "property": "Bader charges", "method": {"name": "r²SCAN, with Bader's analysis of the density", "program": "our DFT code", "known_error": "In our tests on over 100 crystals, our DFT code's and VASP's mean charges of an element differed by 0.01 e in the median, and by about 0.3 e at most, in perchlorates, where our DFT code's match a calculation with all the electrons."}, "notes": ["A Bader charge is not an oxidation state: in a salt it's usually smaller, and in an alloy it also counts how the atoms share the space.", "Our own script averages the atoms' charges, and gives any maximum of the density on a bond between two like atoms of a non-metal or metalloid to those atoms.", "Electrons between the atoms, as in an electride, count as an atom's unless the density has a maximum there.", "The values leave out spin–orbit coupling."], "structure": {"cell": {"a": 7.453, "c": 3.208}, "sites": [["Mg", "2a", 0, 0, 0], ["Ru", "4g", 0.1437, 0.6437, 0], ["Sn", "4h", 0.3463, 0.8463, 0.5]], "relaxed_in": "r²SCAN", "starting_structure": "a calculated one from the Alexandria database"}, "values": {"mean_charges_e": {"Mg": 1.55, "Ru": -1.03, "Sn": 0.26}, "mean_basin_volumes_Å3": {"Mg": 6.9, "Ru": 21.4, "Sn": 19.7}}, "ground_state": {"method": "r²SCAN", "program": "our DFT code", "energy_above_hull_meV_per_atom": 52, "magnetic_order": "none"}, "run_times": {"this_property": ["Our DFT code, r²SCAN single point with Bader charges (10 atoms, 500 k-points): 31 s on 4 vCPUs (AMD EPYC)."]}}